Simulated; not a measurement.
{"formula": "C13H14ClNO2S2", "space_group": "P2_1", "property": "spin–orbit splittings at the band edges", "method": {"name": "r²SCAN with spin–orbit coupling", "program": "dft", "known_error": "In our tests on 11 semiconductors with no atom heavier than tellurium, r²SCAN's split-off energies were typically 5% under the measured ones (in Carrier and Wei, arXiv:cond-mat/0403409), while its gaps are usually too narrow, and its spin splittings have had only one test against measurement (Sakano et al., arXiv:1205.3005)."}, "notes": ["The bands, and so the gap, were made self-consistent with spin–orbit coupling, with no atom moved.", "Coordinates of k are in the reciprocal axes of the conventional cell.", "The remaining notes are on the crystal's structure and ground state.", "In a crystal of molecules, the gap in r²SCAN+rVV10 was typically 35 to 45% narrower than by G₀W₀ in our tests."], "structure": {"cell": {"a": 7.598, "b": 8.194, "c": 11.443, "beta": 91.9}, "sites": [["C", "2a", 0.0197, 0, 0.254], ["C", "2a", 0.0335, 0.3773, 0.942], ["C", "2a", 0.0341, 0.3314, 0.5757], ["C", "2a", 0.0912, 0.5867, 0.3224], ["C", "2a", 0.1202, 0.7305, 0.3857], ["C", "2a", 0.1255, 0.4159, 0.6829], ["C", "2a", 0.2313, 0.4947, 0.2838], ["C", "2a", 0.2575, 0.966, 0.115], ["C", "2a", 0.2672, 0.5365, 0.6487], ["C", "2a", 0.2924, 0.7817, 0.4096], ["C", "2a", 0.298, 0.8295, 0.0305], ["C", "2a", 0.4015, 0.5489, 0.3097], ["C", "2a", 0.4347, 0.691, 0.3725], ["H", "2a", 0.0135, 0.9257, 0.4857], ["H", "2a", 0.0427, 0.0456, 0.6961], ["H", "2a", 0.1273, 0.2002, 0.4473], ["H", "2a", 0.1822, 0.3184, 0.7369], ["H", "2a", 0.2098, 0.3823, 0.2357], ["H", "2a", 0.2085, 0.6505, 0.6177], ["H", "2a", 0.2686, 0.0862, 0.0742], ["H", "2a", 0.3161, 0.8926, 0.4597], ["H", "2a", 0.355, 0.5635, 0.7236], ["H", "2a", 0.3287, 0.7145, 0.0749], ["H", "2a", 0.3412, 0.9614, 0.1941], ["H", "2a", 0.3442, 0.4866, 0.5784], ["H", "2a", 0.4022, 0.8615, 0.9718], ["H", "2a", 0.4311, 0.2263, 0.6051], ["O", "2a", 0.1076, 0.1089, 0.2995], ["O", "2a", 0.1659, 0.2347, 0.5254], ["N", "2a", 0.0733, 0.9384, 0.147], ["S", "2a", 0.0936, 0.8058, 0.9457], ["S", "2a", 0.2509, 0.3788, 0.9532], ["Cl", "2a", 0.4204, 0.9338, 0.7359]], "relaxed_in": "r²SCAN+rVV10", "starting_structure": "a measured one from the Crystallography Open Database"}, "values": {"r²SCAN_gap_without_the_coupling_eV": 2.7, "r²SCAN_gap_with_the_coupling_eV": 2.7, "valence_top_at": "Γ", "conduction_bottom_at": "zone-boundary point k = (0.5, 0, −0.5)", "valence_spin_splitting_meV": 0, "valence_spin_splitting_coefficient_α_eV_Å": "under 0.05", "conduction_spin_splitting_meV": 0, "conduction_spin_splitting_coefficient_α_eV_Å": "under 0.05"}, "ground_state": {"method": "r²SCAN+rVV10", "program": "dft", "energy_above_hull_meV_per_atom": 218, "magnetic_order": "none"}, "notes_on_the_results": {"notes": ["Without the coupling, neither edge is a threefold level that lies clear of the other bands, so no split-off energy is given.", "Spins at the valence edge: the band's two branches lie within 1 meV of each other. Near Γ they have no splitting that is linear in k, or one with a coefficient under 0.05 eV Å.", "Spins at the conduction edge: the band's two branches lie within 1 meV of each other. Near the zone-boundary point k = (0.5, 0, −0.5) they have no splitting that is linear in k, or one with a coefficient under 0.05 eV Å."]}, "run_times": {"this_property": ["r²SCAN single point, 2 runs (66 atoms): 11 s (18 k-points) and 35 s (60 k-points) on 16 vCPUs (Intel Xeon).", "r²SCAN single point with band energies, 2 runs (66 atoms, 18 k-points): 37 s (bands at 47 k-points) and 70 s (bands at 27 k-points) on 16 vCPUs (Intel Xeon).", "r²SCAN+SOC single point with band energies (66 atoms, 18 k-points, with a search for the band edges over many further k-points): 4.0 min on 16 vCPUs (Intel Xeon).", "Together these used 1.7 vCPU-hours."]}}